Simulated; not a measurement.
{"formula": "BaZnAsF", "space_group": "P4/nmm", "property": "elastic stiffness", "method": {"name": "r²SCAN, from the stresses under strains of about 1% with the atoms relaxed, at 0 K", "program": "dft", "known_error": "In our tests of r²SCAN on semiconductors and insulators without moments, the bulk modulus was typically 6% from the measured one (167 crystals), and the shear modulus 4%, mostly too high (57)."}, "notes": ["The constants are the independent ones, in Voigt's notation, with x along a and y in the plane of a and b.", "The first three moduli are a polycrystal's, as Hill's means of Reuss's and Voigt's bounds, and they give the sound speeds and the Debye temperature. The hydrostatic bulk modulus is a single crystal's, in the limit of zero pressure. The minimum conductivity is Cahill's estimate of what vibrations alone would carry in the same solid fully disordered, at high temperature, and isn't the crystal's.", "An elastically stable crystal can still have unstable vibrations."], "values": {"bulk_modulus_GPa": 55.4, "shear_modulus_GPa": 31.1, "young_modulus_GPa": 78.7, "poisson_ratio": 0.26, "elastically_stable": true, "elastic_constants_GPa": {"C11": 112, "C12": 25.6, "C13": 37.8, "C33": 75.7, "C44": 34.2, "C66": 25.4}, "density_g_per_cm3": 5.75, "hydrostatic_bulk_modulus_GPa": 54.9, "bulk_modulus_bounds_GPa": [54.9, 55.9], "shear_modulus_bounds_GPa": [30.2, 32.0], "universal_anisotropy_index": 0.31, "bulk_over_shear_modulus": 1.78, "young_moduli_along_x_y_z_GPa": [92.9, 92.9, 55.0], "linear_compressibilities_along_x_y_z_per_TPa": [5.0, 5.0, 8.22], "longitudinal_sound_speed_km_per_s": 4.11, "transverse_sound_speed_km_per_s": 2.33, "mean_sound_speed_km_per_s": 2.59, "debye_temperature_K": 277, "minimum_lattice_thermal_conductivity_W_per_m_K": 0.63}, "structure": {"origin_choice": 2, "cell": {"a": 4.234, "c": 9.566}, "sites": [["Ba", "2c", 0.25, 0.25, 0.3366], ["Zn", "2a", 0.75, 0.25, 0], ["As", "2c", 0.25, 0.25, 0.8455], ["F", "2b", 0.75, 0.25, 0.5]], "relaxed_in": "r²SCAN", "starting_structure": "a calculated one from the Materials Project"}, "measured": ["The measured bulk modulus is 56 GPa, at room temperature, by x-ray diffraction under pressure, on a polycrystal (Chen et al., Chinese Physics B, 2016).", "The measured Debye temperature is about 292 K, from the low-temperature heat capacity, on a polycrystal (Chen et al., Chinese Physics B, 2016).", "A bulk modulus that is fitted to volumes under pressure depends on how fast the fit lets it rise with pressure, and can be off by several per cent. At room temperature it also tends to lie below its value at 0 K."], "ground_state": {"method": "r²SCAN", "program": "dft", "energy_above_hull_meV_per_atom": 0, "magnetic_order": "none"}, "notes_on_the_results": {"notes": ["The remaining notes are on the crystal's structure and ground state.", "At its size, the gap in r²SCAN is typically 20 to 40% too narrow, by our tests, and can be under half the real one."]}, "run_times": {"this_property": ["r²SCAN relaxation in a fixed cell for the elastic constants, 4 runs (8 atoms, 294 k-points): from 10 s (3 steps) to 16 s (4 steps) on 16 vCPUs (AMD EPYC), summing to 51 s."]}}